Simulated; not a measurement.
{"formula": "CsCuFe2Cl8", "space_group": "C2/m", "property": "effective masses", "method": {"name": "r²SCAN+U+rVV10 without spin–orbit coupling or phonons, as the bare bands' conductivity masses, averaged over each edge's carriers at 300 K", "program": "The DFT code and BoltzTraP2 26.3.1"}, "notes": ["A carrier's mass is the harmonic mean over directions.", "The distance to the next band is the least at one k-point, among the states within 0.1 eV of the edge.", "The masses are averaged over magnetic domains.", "The moments are held in their order, which a real crystal may have lost at 300 K. Another order, even of nearly the same energy, can halve or double a heavy mass.", "Values are capped at 50 mₑ. A heavier mass is only rough, and the interpolation's noise can make it far too light.", "These masses can depend strongly on the U, and with the same U two codes differed by a quarter in one of our tests. Real carriers in such a crystal may hop as small polarons, which are left out.", "The remaining notes are on the crystal's structure and ground state.", "r²SCAN binds monovalent Cu in halides too weakly against divalent Cu and the metal, by 0.3 to 0.5 eV for each Cu atom in our tests against measurement. So it makes the real CuCl, CuBr and CuI unstable, and halides with less Cu too stable.", "In our tests on five chlorides and bromides, the gap in r²SCAN with a U was up to 1.5 eV too narrow.", "r²SCAN+U+rVV10 can choose the wrong magnetic order, or give one to a crystal that really has none."], "caution": "Some of these results are doubtful; see the notes after them.", "values": {"electron_mass_mₑ": 9.0, "electron_masses_by_direction_mₑ": {"along b": 4.8, "along a": 8.1, "normal to the ab plane": "over 50"}, "electron_density_of_states_mass_mₑ": 8.4, "effective_density_of_conduction_states_at_300_K_per_cm3": 6.1e+20, "distance_to_the_next_conduction_band_of_its_spin_eV": 0.04, "hole_mass_mₑ": 7.1, "hole_masses_by_direction_mₑ": {"along b": 2.7, "along a": 22, "normal to the ab plane": "over 50"}, "hole_density_of_states_mass_mₑ": 7.7, "effective_density_of_valence_states_at_300_K_per_cm3": 5.3e+20, "distance_to_the_next_valence_band_of_its_spin_eV": 0.02}, "structure": {"cell": {"a": 12.329, "b": 6.693, "c": 8.716, "beta": 112.26}, "sites": [["Cs", "2a", 0, 0, 0], ["Cu", "2d", 0, 0.5, 0.5], ["Fe", "4i", 0.1887, 0, 0.6606], ["Cl", "4i", 0.1993, 0, 0.4156], ["Cl", "4i", 0.3634, 0, 0.8592], ["Cl", "8j", 0.088, 0.2588, 0.7066]], "relaxed_in": "r²SCAN+U+rVV10 (U = 2.5 eV on Fe)", "starting_structure": "a calculated one from the Alexandria database"}, "ground_state": {"method": "r²SCAN+U+rVV10", "program": "dft", "energy_above_hull_meV_per_atom": 87, "magnetic_order": "antiferromagnetic"}, "notes_on_the_results": {"notes": ["Electrons: 4.75 mₑ along b, 8.12 along a and 1700 normal to the ab plane, with a harmonic mean of 8.98. Their density-of-states mass, with all bands and valleys, is 8.43 mₑ. At the edge's own wavevector, the next band of its spin lies 0.25 eV higher. Among the states within 0.1 eV of the edge, that vertical distance falls to about 0.04 eV.", "Holes: 2.67 mₑ along b, 21.9 along a and 300 normal to the ab plane, with a harmonic mean of 7.09. Their density-of-states mass, with all bands and valleys, is 7.68 mₑ. At the edge's own wavevector, the next band of its spin lies 0.16 eV lower. Among the states within 0.1 eV of the edge, that vertical distance falls to about 0.02 eV.", "The gap of these bands, 0.74 eV, is well under HSE06's, 1.65, but HSE06 can overstate the gaps of such compounds, so either may be the nearer.", "The magnetic cell is twice as large as the crystal's primitive cell. That folds the bands, so the next band can be the same one, brought from another wavevector."], "on_the_method": {"known_error": "We have no test on magnets or on bands as narrow as its electrons' and holes', whose masses depend strongly on the functional and the U, and whose real carriers often hop as small polarons."}}, "run_times": {"this_property": ["r²SCAN+U+rVV10 single point with band energies, 5 runs (24 atoms, 72 k-points, spin-polarised): from 61 s (bands at 46 k-points) to 3.7 min (bands at 320 k-points) on 16 vCPUs, summing to 11 min.", "BoltzTraP2, band interpolation and Boltzmann transport (24 atoms, 20 bands, 373 irreducible k-points): 8 s on 4 vCPUs (Intel Xeon).", "Together these used 2.9 vCPU-hours."]}}